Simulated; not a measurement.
{"formula": "FrCo3O6", "space_group": "C2/m", "property": "magnetic ground state among collinear orders", "method": {"name": "r²SCAN+U (U = 2.3 eV on Co)", "program": "dft", "known_error": "On oxides and halides with a U in our tests, it told rightly whether a magnet has a net moment or is an antiferromagnet in 158 of 184, missed measured ordered moments by 0.3 μB on average, and gave an order to 10 of 11 that really have none."}, "notes": ["The moments are spins alone, and a site's is that within a sphere whose radius is about 0.4 of its atom's shortest bond.", "A label such as Co2 counts that element's sites, in the structure's order.", "The values with spin–orbit coupling rest on a further run, with no atom moved and the spins started along c. All the others leave it out.", "Nearly all the compounds of Fr from which the hull is built are copies of like elements' compounds, so a missing competing phase is likelier than usual.", "In our tests on oxides, the gap in r²SCAN with a U missed measured ones by 0.5 eV on average, and was about as often too wide as too narrow."], "caution": "Some of these results are doubtful; see the notes after them.", "values": {"magnetic_order": "antiferromagnetic", "kind_of_order_is_decided_in_this_method": true, "net_moment_μB_per_formula_unit": 0.0, "site_moments_μB": {"Co2": [1.05, -1.05], "O1": [0.05, -0.05]}, "with_spin_orbit": {"sizes_of_spin_moments_μB": {"Co": {"from": 0.01, "to": 1.04}}}, "without_it_on_the_same_k_points": {"sizes_of_spin_moments_μB": {"Co": {"from": 0.0, "to": 1.05}}}, "list_of_orders": [{"order": "spins opposed in 2/3 of the Co2–Co2 pairs at 2.81 Å, half at 7.37 Å and 3/4 at 7.44 Å", "energy_meV_per_magnetic_atom": -18.7}, {"order": "spins opposed in 2/3 of the Co2–Co2 pairs at 2.81 Å, half at 7.37 Å and half at 7.44 Å", "energy_meV_per_magnetic_atom": -18.7}, {"order": "the ground state's order (spins opposed in 2/3 of the Co2–Co2 pairs at 2.81 Å, none at 7.37 Å and 3/4 at 7.44 Å)", "energy_meV_per_magnetic_atom": -18.5}, {"order": "spins opposed in 2/3 of the Co2–Co2 pairs at 2.81 Å, all at 7.37 Å and half at 7.44 Å", "energy_meV_per_magnetic_atom": -18.5}, {"order": "spins opposed in all of the Co2–Co2 pairs at 2.81 Å, none at 7.37 Å and all at 7.44 Å", "energy_meV_per_magnetic_atom": -18.4}, {"order": "parallel spins", "energy_meV_per_magnetic_atom": 0}]}, "structure": {"cell": {"a": 4.877, "b": 8.432, "c": 7.429, "beta": 104.34}, "sites": [["Fr", "2a", 0, 0, 0], ["Co", "2d", 0, 0.5, 0.5], ["Co", "4h", 0, 0.1667, 0.5], ["O", "4i", 0.2143, 0, 0.6331], ["O", "8j", 0.2176, 0.3311, 0.6322]], "relaxed_in": "r²SCAN+U (U = 2.3 eV on Co)", "starting_structure": "a guess, made by putting other elements into another crystal's structure, with its cell estimated from like compounds, by learned potentials and a fit to DFT's volumes"}, "ground_state": {"method": "r²SCAN+U", "program": "dft", "energy_above_hull_meV_per_atom": 0}, "notes_on_the_results": {"notes": ["By their coarse meshes of k-points, the list's energies can be several meV off.", "Spins are opposed in 2/3 of the Co2–Co2 pairs at 2.81 Å.", "This is the lowest state found from 18 collinear starts. The list's distances and energies, per magnetic atom, are from rougher runs with fewer k-points, on the structure relaxed from parallel spins. With the two compared states relaxed and with the full k-points, this state lies 19.0 meV per magnetic atom below parallel spins. The order that is lowest in the list has no final run to set against this one, so the pattern of the opposed spins is in doubt. The list leaves out further states, from −18.4 up. The atoms that count as magnetic here are 2/3 of the Co.", "The electrons with a U may settle in several states, and this is the lowest that a search found in this cell. A run that starts from free atoms' orbitals, with high parallel spins, ends instead in a metal with moments of 2.5 μB. Before DFT's relaxation, which may have begun from a structure that a learned potential had relaxed, that lies 216 meV per atom above the lowest state that a search of the orbitals finds."]}}